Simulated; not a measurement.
{"material": "Sn(100) on In₂O₃(11−20) (corundum structure)", "family": "metal films on oxides and halides", "design": {"metal": "Sn(100)", "substrate": "rh-In2O3(11-20)"}, "interface": "Sn(100) on In₂O₃(11−20) (corundum structure)", "metal_structure": "β-tin", "model": "A clean film on a clean face, at 0 K. It is strained to a common cell with at least six of its atoms to a layer, and never to a smaller one or a multiple of that, even where the two lattices match, so it usually meets the face at many different sites. The work of adhesion is the work to part them, or twice the metal's surface energy if that is less. The contact angle follows from it by the Young–Dupré equation.", "method": "r²SCAN+rVV10 with PAW at 450 eV, in the DFT code. The learned potential PET-MAD searched for the face's reconstruction and the film's placing, and DFT relaxed the lowest that it found, with the ceramic's lower half held and the film's outer layers rigid. There is no dipole correction. Each material's crystal and surface energy, and an insulator's band edges, were calculated once beforehand, and aren't among this design's timed runs.", "check_against_measurements": {"summary": "The work of adhesion was compared with published wetting, mostly read at second hand (Harding 1970, Ogino 1973, Li 1992, Gladkikh 2015, and others). Nearly all is of liquid drops, whose works were divided by 0.78, the median ratio of the liquids' measured tensions to the calculated surface energies. On 46 pairs, changes were 0.73 J/m² off, against 0.84 for predicting none, but changes of substrate alone were no better than predicting none, and Fe, Co and Ni on silica came out about 1 J/m² too low. So the least change is supported only for a change of metal. A single contact angle, fitted to all pairs, does better, at 0.60. Pairs that reacted in the laboratory were left out, though some are allowed here, such as Ti on MgO. The angle was not scored, and the height and the barrier are unchecked. Three pairs that were found later, on Y₂O₃ and BaTiO₃, were missed by 0.4 to 0.6 J/m², and leave those figures nearly as they are. Only 16 of the listed crystals were compared, so the rest are unchecked, as are films of Sb, Bi and compounds.", "properties": {"work of adhesion": {"bar": "missed, with an error in a change of 0.73 J/m² where at most 0.45 was allowed, and 73% of signs right where 80% were needed", "least_change_taken_as_resolved": "0.8 J/m²"}}, "failed": {"a work of adhesion's change between two substrates": "an error in a change of 0.68 J/m², against a bar of 0.45 and 0.60 for predicting no change"}}, "warnings": ["A barrier below about 1 eV may be no barrier at all, since r²SCAN's Fermi level stops near its own conduction edge, which lies up to 0.8 eV below HSE06's."], "caution": "Some of these results are doubtful; see the notes after them.", "work_of_adhesion_J_per_m2": 0.96, "work_to_part_J_per_m2": 0.96, "work_to_part_before_sides_relax_J_per_m2": 1.61, "work_to_part_by_PET_MAD_J_per_m2": 0.68, "given_back_as_sides_relax_J_per_m2": {"film": 0.17, "ceramic": 0.47}, "contact_angle_degrees": 52, "metal_surface_energy_J_per_m2": 0.59, "ceramic_surface_energy_mean_of_both_faces_J_per_m2": 1.7, "first_layer_above_highest_ceramic_atom_angstrom": 1.77, "first_layer_to_nearest_ceramic_atom": {"Sn–O": {"least_angstrom": 2.13, "mean_angstrom": 2.69, "film_atoms": 10, "film_atoms_near_the_least": 6, "near_means_within_angstrom": 0.35}, "Sn–In": {"least_angstrom": 3.07, "mean_angstrom": 3.43, "film_atoms": 10, "film_atoms_near_the_least": 4, "near_means_within_angstrom": 0.35}}, "in_the_top_angstrom_of_a_cell_of_the_bare_face": "3 O and 4 In", "area_angstrom2": 92.0, "film_principal_strains": [0.0342, -0.0393], "angle_as_laid_between_film_shortest_in_plane_bond_and_face_shortest_repeat_degrees": 15.1, "k_mesh": [5, 2, 1], "electron_barrier_with_HSE06_edges_eV": -0.71, "ceramic_HSE06_gap_on_its_mesh_eV": 2.8, "barrier_range_over_the_middle_atoms_eV": 0.66, "barrier_definition": "The bulk's HSE06 conduction edge, lined up on the electrostatic potential at the slab's middle atoms, less the slab's r²SCAN+rVV10 Fermi level. The range is the span of those atoms' line-ups. That span is between single sites of a thin, relaxed slab, and isn't the mean's error. In 173 test designs the innermost atoms alone moved the mean by at most about 0.25 eV.", "bulk_HSE06_and_r2SCAN_edges_seconds_on_16_CPUs": 55, "structure_relaxed_by_PET_MAD": {"cell_angstrom": [[0.397, 5.765, 0.0], [-15.951, 0.0, 0.0], [0.0, 0.0, 29.554]], "elements": ["O", "O", "O", "O", "O", "O", "In", "In", "In", "In", "In", "In", "In", "In", "O", "O", "O", "O", "O", "O", "O", "O", "O", "O", "O", "O", "In", "In", "In", "In", "In", "In", "In", "In", "O", "O", "O", "O", "O", "O", "O", "O", "O", "O", "O", "O", "In", "In", "In", "In", "In", "In", "In", "In", "O", "O", "O", "O", "O", "O", "Sn", "Sn", "Sn", "Sn", "Sn", "Sn", "Sn", "Sn", "Sn", "Sn", "Sn", "Sn", "Sn", "Sn", "Sn", "Sn", "Sn", "Sn", "Sn", "Sn", "Sn", "Sn", "Sn", "Sn", "Sn", "Sn", "Sn", "Sn", "Sn", "Sn", "Sn", "Sn", "Sn", "Sn", "Sn", "Sn", "Sn", "Sn", "Sn", "Sn"], "positions_angstrom": [[-2.66, 5.707, 5.5], [-10.635, 5.707, 5.5], [-4.689, 2.638, 5.596], [-12.664, 2.638, 5.596], [-7.332, 3.884, 5.654], [-15.307, 3.884, 5.654], [-2.963, 1.767, 6.477], [-10.938, 1.767, 6.477], [-0.889, 4.919, 6.415], [-8.864, 4.919, 6.415], [-4.387, 4.58, 6.22], [-12.362, 4.58, 6.22], [-6.691, 2.103, 6.447], [-14.667, 2.103, 6.447], [-2.661, 3.71, 7.247], [-10.637, 3.71, 7.247], [-0.776, 1.328, 6.888], [-8.752, 1.328, 6.888], [-5.852, 0.238, 7.271], [-13.828, 0.238, 7.271], [-5.773, 2.942, 8.182], [-13.748, 2.942, 8.182], [-0.498, 4.892, 8.562], [-8.474, 4.892, 8.562], [-3.111, 0.86, 8.458], [-11.086, 0.86, 8.458], [-6.526, 4.527, 9.194], [-14.502, 4.527, 9.194], [-5.04, 1.238, 9.194], [-13.016, 1.238, 9.194], [-1.052, 1.238, 9.194], [-9.028, 1.238, 9.194], [-2.538, 4.527, 9.194], [-10.514, 4.527, 9.194], [-7.082, 0.903, 9.917], [-15.045, 0.936, 9.864], [-4.454, 4.84, 10.002], [-12.442, 4.883, 10.005], [-1.743, 2.846, 10.275], [-9.786, 2.835, 10.359], [-1.645, 5.612, 11.006], [-9.561, 5.72, 10.93], [-4.883, 1.825, 11.261], [-12.764, 1.84, 11.308], [-6.759, 4.361, 11.414], [-14.84, 4.351, 11.31], [-3.171, 0.953, 12.326], [-10.707, 1.46, 12.184], [-0.875, 3.787, 11.961], [-8.788, 3.977, 11.945], [-4.675, 3.795, 11.878], [-12.77, 3.87, 11.871], [-6.774, 0.79, 12.055], [-14.708, 0.775, 11.91], [-2.836, 3.003, 12.862], [-10.825, 3.708, 12.771], [0.115, 2.133, 12.936], [-8.47, 1.931, 12.752], [-4.961, -0.198, 12.995], [-13.631, -0.391, 13.253], [-15.016, 8.034, 15.02], [-18.158, 8.549, 15.076], [-21.268, 8.204, 15.102], [-24.32, 7.734, 14.985], [-27.669, 7.392, 14.988], [-17.172, 5.494, 14.81], [-20.448, 5.301, 15.176], [-23.63, 4.868, 14.911], [-26.736, 4.37, 14.87], [-30.012, 5.05, 15.169], [-14.047, 5.101, 18.236], [-17.231, 5.238, 17.903], [-20.442, 5.199, 18.299], [-23.657, 5.012, 17.916], [-26.78, 4.973, 18.234], [-14.838, 8.047, 18.206], [-18.046, 8.158, 18.226], [-21.225, 8.145, 18.042], [-24.409, 7.951, 18.25], [-27.595, 7.896, 18.006], [-15.501, 8.013, 21.12], [-18.691, 8.013, 21.12], [-21.881, 8.013, 21.12], [-25.072, 8.013, 21.12], [-28.262, 8.013, 21.12], [-16.497, 5.13, 21.12], [-19.687, 5.13, 21.12], [-22.878, 5.13, 21.12], [-26.068, 5.13, 21.12], [-29.258, 5.13, 21.12], [-14.104, 5.13, 24.054], [-17.295, 5.13, 24.054], [-20.485, 5.13, 24.054], [-23.675, 5.13, 24.054], [-26.865, 5.13, 24.054], [-14.703, 8.013, 24.054], [-17.894, 8.013, 24.054], [-21.084, 8.013, 24.054], [-24.274, 8.013, 24.054], [-27.464, 8.013, 24.054]]}, "structure_relaxed_by_DFT": {"cell_angstrom": [[0.397, 5.765, 0.0], [-15.951, 0.0, 0.0], [0.0, 0.0, 29.554]], "elements": ["O", "O", "O", "O", "O", "O", "In", "In", "In", "In", "In", "In", "In", "In", "O", "O", "O", "O", "O", "O", "O", "O", "O", "O", "O", "O", "In", "In", "In", "In", "In", "In", "In", "In", "O", "O", "O", "O", "O", "O", "O", "O", "O", "O", "O", "O", "In", "In", "In", "In", "In", "In", "In", "In", "O", "O", "O", "O", "O", "O", "Sn", "Sn", "Sn", "Sn", "Sn", "Sn", "Sn", "Sn", "Sn", "Sn", "Sn", "Sn", "Sn", "Sn", "Sn", "Sn", "Sn", "Sn", "Sn", "Sn", "Sn", "Sn", "Sn", "Sn", "Sn", "Sn", "Sn", "Sn", "Sn", "Sn", "Sn", "Sn", "Sn", "Sn", "Sn", "Sn", "Sn", "Sn", "Sn", "Sn"], "positions_angstrom": [[-2.66, 5.707, 5.5], [-10.635, 5.707, 5.5], [-4.689, 2.638, 5.596], [-12.664, 2.638, 5.596], [-7.332, 3.884, 5.654], [-15.307, 3.884, 5.654], [-2.963, 1.767, 6.477], [-10.938, 1.767, 6.477], [-0.889, 4.919, 6.415], [-8.864, 4.919, 6.415], [-4.387, 4.58, 6.22], [-12.362, 4.58, 6.22], [-6.691, 2.103, 6.447], [-14.667, 2.103, 6.447], [-2.661, 3.71, 7.247], [-10.637, 3.71, 7.247], [-0.776, 1.328, 6.888], [-8.752, 1.328, 6.888], [-5.852, 0.238, 7.271], [-13.828, 0.238, 7.271], [-5.773, 2.942, 8.182], [-13.748, 2.942, 8.182], [-0.498, 4.892, 8.562], [-8.474, 4.892, 8.562], [-3.111, 0.86, 8.458], [-11.086, 0.86, 8.458], [-6.526, 4.527, 9.194], [-14.502, 4.527, 9.194], [-5.04, 1.238, 9.194], [-13.016, 1.238, 9.194], [-1.052, 1.238, 9.194], [-9.028, 1.238, 9.194], [-2.538, 4.527, 9.194], [-10.514, 4.527, 9.194], [-7.079, 0.901, 9.893], [-15.045, 0.934, 9.854], [-4.456, 4.84, 9.989], [-12.44, 4.88, 10.004], [-1.741, 2.848, 10.257], [-9.782, 2.836, 10.348], [-1.67, 5.611, 11.015], [-9.544, 5.721, 10.93], [-4.893, 1.821, 11.263], [-12.762, 1.836, 11.303], [-6.758, 4.353, 11.402], [-14.845, 4.345, 11.302], [-3.191, 0.947, 12.359], [-10.7, 1.446, 12.196], [-0.881, 3.782, 11.948], [-8.787, 3.966, 11.939], [-4.663, 3.797, 11.86], [-12.766, 3.866, 11.869], [-6.783, 0.767, 12.008], [-14.704, 0.778, 11.903], [-2.844, 3.02, 12.838], [-10.812, 3.704, 12.769], [0.107, 2.135, 12.921], [-8.428, 1.92, 12.732], [-5.033, -0.193, 12.98], [-13.642, -0.4, 13.252], [-14.976, 8.021, 15.013], [-18.113, 8.59, 15.091], [-21.238, 8.213, 15.171], [-24.279, 7.707, 15.008], [-27.611, 7.258, 14.954], [-17.238, 5.548, 14.802], [-20.495, 5.316, 15.193], [-23.672, 4.846, 14.929], [-26.774, 4.254, 14.922], [-30.124, 5.044, 15.139], [-14.02, 5.12, 18.156], [-17.222, 5.277, 17.855], [-20.419, 5.192, 18.253], [-23.662, 5.027, 17.913], [-26.768, 4.947, 18.182], [-14.851, 8.062, 18.142], [-18.014, 8.188, 18.177], [-21.191, 8.141, 18.076], [-24.397, 7.958, 18.205], [-27.592, 7.864, 17.985], [-15.505, 8.015, 21.087], [-18.696, 8.015, 21.087], [-21.886, 8.015, 21.087], [-25.076, 8.015, 21.087], [-28.266, 8.015, 21.087], [-16.502, 5.133, 21.087], [-19.692, 5.133, 21.087], [-22.882, 5.133, 21.087], [-26.072, 5.133, 21.087], [-29.262, 5.133, 21.087], [-14.109, 5.133, 24.021], [-17.299, 5.133, 24.021], [-20.489, 5.133, 24.021], [-23.68, 5.133, 24.021], [-26.87, 5.133, 24.021], [-14.708, 8.015, 24.021], [-17.898, 8.015, 24.021], [-21.088, 8.015, 24.021], [-24.278, 8.015, 24.021], [-27.469, 8.015, 24.021]]}, "notes_on_the_results": {"known_limit": "The size of a negative barrier is unsure. Such a value says only that this method finds no barrier, with r²SCAN+rVV10's Fermi level above even HSE06's bulk conduction edge. Electrons can then enter the ceramic and bend its bands over 1 to 3 nm, so the value depends on the depth at which it's read, which here is the middle of a thin slab. On TiO₂ and titanates, and less so on NaTaO₃ and WO₃, a negative value may come more from the line-up than from bending, as it depends on which atoms place the edge. Which atoms place the edge correctly wasn't established.", "warnings": ["The first layer's atoms have moved sideways against one another by 0.8 Å in rms, so that layer has turned or rearranged under the rest of the film, and the results are for that structure. In PET-MAD this placing takes 0.68 J/m² to part, against a median of 0.63 for all 16.", "The ceramic's top, from which the height is taken, is at its highest O, and 0.37 Å above the bare face's. Of the atoms in its outer 1 Å, 3 of 6 O have risen by 0.11 to 0.37 Å and 1 of 8 In has risen by 0.21 Å. The rest have kept their heights within 0.1 Å."]}, "run_times": ["search of a film's placings with PET-MAD (100 atoms): 122 s on 16 vCPUs (AMD EPYC).", "r²SCAN+rVV10 relaxation of a slab, 5 runs (40 to 100 atoms): 40 to 551 s each on 16 vCPUs (AMD EPYC).", "r²SCAN+rVV10 levels of a slab (100 atoms): 70 s on 16 vCPUs (AMD EPYC)."]}